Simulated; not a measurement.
{"formula": "C13H6O4S5", "space_group": "Cm", "property": "effective masses", "method": {"name": "r²SCAN+rVV10 without spin–orbit coupling or phonons, as the bare bands' conductivity masses, averaged over each edge's carriers at 300 K", "program": "The DFT code and BoltzTraP2 26.3.1"}, "notes": ["A carrier's mass is the harmonic mean over directions.", "The distance to the next band is the least at one k-point, among the states within 0.1 eV of the edge.", "Values are capped at 50 mₑ. A heavier mass is only rough, and the interpolation's noise can make it far too light.", "Coordinates of k are in the reciprocal axes of the conventional cell.", "The remaining notes are on the crystal's structure and ground state.", "In a crystal of molecules, the gap in r²SCAN+rVV10 was typically 35 to 45% narrower than by G₀W₀ in our tests."], "values": {"electron_mass_mₑ": 4.6, "electron_masses_by_direction_mₑ": {"at 5° from a": 2.9, "along b": 6.3, "at 5° from the normal to the ab plane": 6.6}, "electron_density_of_states_mass_mₑ": 5.2, "effective_density_of_conduction_states_at_300_K_per_cm3": 3e+20, "conduction_bottom_at": "near k = (0.49, 0.97, −0.42)", "distance_to_the_next_conduction_band_eV": 0.07, "hole_mass_mₑ": 4.4, "hole_masses_by_direction_mₑ": {"at 5° from the normal to the ab plane": 1.9, "at 5° from a": 7.3, "along b": "over 50"}, "hole_density_of_states_mass_mₑ": 7.4, "effective_density_of_valence_states_at_300_K_per_cm3": 5e+20, "valence_top_at": "near k = (0.54, 1, −0.34)", "distance_to_the_next_valence_band_eV": 0.28}, "structure": {"cell": {"a": 7.026, "b": 24.541, "c": 4.756, "beta": 118.02}, "sites": [["C", "2a", 0, 0, 0], ["C", "4b", 0.0096, 0.3425, 0.8333], ["C", "4b", 0.1401, 0.373, 0.1187], ["C", "4b", 0.2114, 0.4721, 0.4319], ["C", "4b", 0.2728, 0.1913, 0.3628], ["C", "4b", 0.3258, 0.1447, 0.5588], ["C", "4b", 0.4261, 0.2295, 0.5298], ["H", "4b", 0.1374, 0.1964, 0.129], ["H", "4b", 0.2416, 0.1061, 0.504], ["H", "4b", 0.4485, 0.2712, 0.479], ["O", "4b", 0.072, 0.2903, 0.8159], ["O", "4b", 0.3115, 0.3583, 0.3367], ["S", "2a", 0.1887, 0, 0.3759], ["S", "4b", 0.0092, 0.4363, 0.1177], ["S", "4b", 0.3987, 0.4411, 0.7824]], "relaxed_in": "r²SCAN+rVV10", "starting_structure": "a measured one from the Crystallography Open Database"}, "ground_state": {"method": "r²SCAN+rVV10", "program": "dft", "energy_above_hull_meV_per_atom": 331, "magnetic_order": "none"}, "notes_on_the_results": {"notes": ["Holes, whose edge lies at a point near k = (0.54, 1, −0.34): 1.89 mₑ at 5° from the normal to the ab plane, 7.27 at 5° from a and 120 along b, with a harmonic mean of 4.44. Their density-of-states mass, with all bands and valleys, is 7.35 mₑ. At the edge's own wavevector, the next band lies 0.54 eV lower. Among the states within 0.1 eV of the edge, that vertical distance falls to about 0.28 eV.", "The remaining notes are on the crystal's structure and ground state.", "Its volume ends 6% smaller than in the measured structure from which it began. The calculation leaves out thermal and zero-point expansion."], "on_the_method": {"known_error": "We have no test on crystals of molecules or on bands as narrow as its electrons' and holes', whose masses depend strongly on the functional, and whose real carriers often hop as small polarons."}}, "run_times": {"this_property": ["r²SCAN+rVV10 single point with band energies, 6 runs (28 atoms, 30 k-points): from 7 s (bands at 2 k-points) to 45 s (bands at 320 k-points) on 16 vCPUs (AMD EPYC), summing to 2.5 min.", "BoltzTraP2, band interpolation and Boltzmann transport (28 atoms, 5 bands, 351 irreducible k-points): 4 s on 4 vCPUs (AMD EPYC).", "Together these used 41 vCPU-minutes."]}}